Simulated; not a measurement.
{"material": "amorphous Si₄₇N₄₃O₁₀ at 2.589 g/cm³", "nominal_atomic_percent": {"N": 43.0, "O": 10.0, "Si": 47.0}, "how_its_cells_were_made": "Learned potentials (NEPs) cooled 6 melts of about 100 atoms (starting temperature 4200 to 4600 K) at 7.4 to 32 K/ps, at the stated density. Of several coolings of each, the amorphous one of lowest energy was annealed by the learned potential PET-MAD. The amorphous ones were 4 from NEP89 and 2 from the NEP fitted to PBEsol. VASP, in r²SCAN+rVV10 without spin, then relaxed each glass's atoms at 0 K. Springs hindered gas molecules from forming while it was hot. The density is an input. So fast a quench leaves far more dangling bonds than a real film has, and the composition may really crystallise or unmix.", "cell": "Number 5 of 6. One cell's values scatter about the glass's.", "atoms_in_the_cell": {"N": 42, "O": 10, "Si": 46}, "structure": {"method": "A learned potential's quench, last relaxed in r²SCAN+rVV10 by our DFT code.", "cubic_cell_side_angstrom": 10.938, "positions_angstrom": {"N": [[8.55, 0.48, 8.96], [9.19, 9.63, 0.03], [5.37, 5.4, 5.42], [0.38, 7.87, 0.14], [7.0, 3.94, 9.87], [0.08, 1.0, 7.74], [3.21, 3.73, 1.6], [4.31, 8.69, 8.39], [4.91, 2.48, 5.93], [4.86, 10.82, 4.46], [2.64, 10.01, 0.86], [4.49, 1.14, 1.59], [1.62, 1.39, 2.02], [2.1, 8.9, 6.35], [2.46, 0.67, 6.12], [6.85, 9.24, 9.37], [2.25, 5.91, 0.37], [2.02, 7.41, 8.82], [0.56, 3.58, 0.57], [5.59, 3.93, 2.96], [2.41, 1.66, 10.38], [5.94, 0.44, 7.77], [8.77, 5.02, 7.44], [0.28, 5.39, 9.5], [7.29, 2.63, 7.46], [4.63, 10.87, 10.07], [6.76, 1.41, 3.0], [0.24, 9.82, 2.16], [4.49, 2.93, 8.74], [9.22, 0.31, 2.38], [9.61, 3.07, 9.35], [10.92, 10.88, 4.99], [2.19, 10.39, 8.8], [4.41, 8.02, 4.91], [2.38, 10.01, 3.79], [9.88, 2.88, 5.94], [10.71, 0.93, 10.81], [7.32, 3.39, 4.65], [8.49, 0.82, 6.11], [3.71, 2.0, 3.77], [7.07, 0.37, 0.45], [9.01, 5.15, 0.31]], "O": [[9.09, 8.97, 3.9], [10.7, 5.46, 5.16], [8.28, 7.42, 1.82], [1.13, 4.89, 2.86], [1.93, 6.89, 4.41], [10.93, 7.17, 2.87], [7.0, 7.23, 6.42], [6.99, 9.65, 2.57], [3.08, 6.34, 6.55], [6.82, 7.42, 3.92]], "Si": [[10.21, 1.11, 6.18], [2.58, 8.88, 8.08], [0.66, 6.05, 3.88], [7.62, 0.79, 7.59], [5.47, 2.19, 7.5], [10.03, 1.35, 9.22], [7.15, 3.14, 2.87], [1.2, 4.47, 8.29], [3.29, 8.51, 1.67], [5.11, 1.05, 3.19], [5.85, 6.94, 5.16], [10.03, 10.25, 3.57], [1.21, 6.7, 10.16], [7.87, 10.37, 10.18], [4.12, 9.38, 3.84], [7.8, 8.33, 3.06], [10.34, 4.48, 6.48], [3.87, 1.24, 5.25], [5.47, 1.04, 0.17], [0.86, 8.08, 1.79], [1.82, 10.64, 2.26], [5.43, 3.21, 10.25], [1.66, 10.28, 5.32], [4.66, 7.11, 9.26], [3.92, 6.55, 0.53], [2.74, 2.59, 8.9], [8.16, 3.73, 8.6], [1.05, 1.95, 0.47], [10.3, 4.3, 10.46], [4.89, 4.47, 1.42], [1.86, 0.84, 7.76], [9.88, 8.23, 10.08], [3.19, 2.16, 2.2], [8.17, 2.58, 5.82], [6.92, 7.45, 9.57], [2.93, 6.04, 8.11], [8.49, 6.82, 0.3], [7.39, 4.47, 0.63], [5.38, 10.01, 8.79], [1.77, 4.58, 1.37], [10.08, 10.69, 0.98], [7.52, 0.2, 2.11], [7.88, 6.54, 7.59], [2.88, 7.54, 5.53], [2.94, 10.89, 10.32], [5.62, 3.94, 4.77]]}}, "density": {"method": "It's an input.", "g_per_cm3": 2.59}, "pressure": {"method": "The static pressure at that density, in r²SCAN+rVV10 by our DFT code.", "known_error": "It was within 1.5 GPa of VASP's in 19 films. It depends on the quench, and isn't a prediction of a deposited film's stress.", "gpa": -3.8}, "thermal_conductivity": {"method": "Calculated by the harmonic theory of Allen and Feldman, in r²SCAN+rVV10 without spin, by our plane-wave PAW DFT code. That relaxed the cell's atoms again at its volume, to 0.003 eV/Å, and found its force constants by perturbation theory, at 500 eV and the k-point (¼, ¼, ¼). They were interpolated to 4×4×4 wavevectors, with the long-ranged forces of the Born charges. A mode's diffusivity sums its couplings to the others by the heat flux, and we gave that sum's delta function a Gaussian's standard deviation of 1.7 meV, which is four spacings of the lower half of the modes. The modes have Bose–Einstein statistics, and the structure is frozen at every temperature. Anharmonicity, the long free paths of sound waves, any electrons' heat and a film's interfaces are left out.", "known_error": "It failed its check, and can read far too low. For 17 films of silicon nitride, silicon and carbon at room temperature, it gave a median 0.7 of the measured value, and 0.4 to 1.0 for eight in ten. It told them apart no better than one constant does. Hydrogenated silicon came out at a third of the measured value, and a bulk diamond-like carbon at under a tenth. Three carbon films read 0.8 to 1.5 at room temperature, and 0.4 to 0.9 at 100 K.", "cautions": ["Some of these results are doubtful; see the notes after them."], "at_300_k_w_per_m_k": 1.05, "along_x_y_and_z_at_300_k_w_per_m_k": [1.1, 0.936, 1.11], "by_temperature_w_per_m_k": {"100 K": 0.428, "150 K": 0.663, "200 K": 0.834, "250 K": 0.958, "300 K": 1.05, "400 K": 1.17, "500 K": 1.24, "600 K": 1.28}, "notes_on_the_results": {"cautions": ["In this cell, halving or doubling the Gaussian changes the value at 100 K by 14%."]}}, "dielectric_response": {"method": "Perturbation theory in r²SCAN+rVV10 by our DFT code, on a shifted 2×2×2 mesh, with the ions' part from the harmonic modes at Γ. One soft mode can dominate that part in a cell.", "known_error": "These weren't checked against measurements, and defect levels in a quenched cell's gap can inflate them. In 16 cells the electronic constant was a median 7% above that of a method in VASP, and the static one 11%.", "electronic_dielectric_constant": 4.77, "static_dielectric_constant": 8.44, "mean_born_charges_e": {"N": -2.56, "O": -2.09, "Si": 2.79}}, "run_times": ["r²SCAN+rVV10 relaxation, perturbation theory with a field and Allen–Feldman sums in our DFT code (98 atoms): 738 s on 16 vCPUs (AMD EPYC)."]}